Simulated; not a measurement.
{"formula": "EuYSi2O7", "space_group": "C2", "property": "magnetic ordering temperature, exchange couplings and magnons", "method": {"name": "r²SCAN+U (U = 5.4 eV on Eu) linear response, with a classical Monte Carlo", "program": "The DFT code and UppASD 6.0.2", "known_error": "Our tests had too few crystals with such spins to give its error."}, "notes": ["These values belong to the calculated collinear order, which may well not be the real one, and another order would have others.", "The spins are turned slightly, with all the electrons free to relax, and the energy is mapped on E = −Σ J e·e over pairs of unit vectors, so a positive J favours parallel spins.", "The response is on a k-mesh of 150 points, with 122 empty bands and a smearing of 0.05 eV.", "The Curie–Weiss temperature is much rougher than an ordering temperature, and can have the wrong sign where couplings compete.", "With the same couplings, quantum spins S would have mean-field and Curie–Weiss temperatures (S + 1)/S times as large as these classical ones.", "The model leaves out the spins' dipolar energy, which matters where they order at a few kelvin.", "With a U the couplings and magnons may still be too strong. Classical spins order too low, which can hide that in the temperature.", "The remaining notes are on the crystal's structure and ground state.", "r²SCAN puts Eu's filled 4f levels too high, which narrows the gap of a compound of divalent Eu or closes it, and its volume can be 5% too small. It also binds trivalent Eu too weakly, by about 0.6 eV for each Eu atom beyond its usual error, in our test against measurement.", "Beside the open 4f shell of trivalent Ce, Eu or Yb, the gap in r²SCAN usually opens at the 4f levels, and was 4 to 8 times too narrow in our tests on five oxides.", "r²SCAN can choose the wrong magnetic order, or give one to a crystal that really has none."], "caution": "Some of these results are doubtful; see the notes after them.", "structure": {"cell": {"a": 6.958, "b": 9.121, "c": 4.717, "beta": 101.81}, "sites": [["Eu", "2a", 0, 0, 0], ["Y", "2a", 0, 0.6129, 0], ["Si", "4c", 0.2153, 0.3034, 0.4125], ["O", "2b", 0, 0.2898, 0.5], ["O", "4c", 0.1229, 0.8044, 0.286], ["O", "4c", 0.226, 0.4528, 0.2265], ["O", "4c", 0.242, 0.1588, 0.2204]], "relaxed_in": "r²SCAN", "starting_structure": "a calculated one from the Alexandria database"}, "values": {"curie_temperature_K": null}, "ground_state": {"method": "r²SCAN", "program": "dft", "energy_above_hull_meV_per_atom": 10, "magnetic_order": "ferromagnetic", "kind_of_order_is_decided_in_this_method": false}, "notes_on_the_results": {"notes": ["None of the figures below is given as a value, since its Eu has the moment of the trivalent ion, whose real orbital moment cancels its spin, so that the real crystal may lack the model's spins on Eu.", "In this calculation it is an insulator. Its spins are Eu 6.00 μB, with what they induce around them.", "The chief couplings in meV, each with the first atom's number of such neighbours: Eu–Eu 0.00 (2 at 4.72 Å), −0.01 (6 at 6.96 Å).", "All of one atom's couplings add up to: Eu −0.08 meV. The model fades them out between 7 and 14 Å, and each sum is of the faded ones, though the chief couplings are given whole.", "Cooled in UppASD, the model ends in a spiral or canted state, 0.09 meV per spin below this order. In that state the Eu–Eu pairs at 6.96 Å that are parallel in this order have a mean cosine of −0.34, and the Eu–Eu pairs at 7.87 Å that are parallel in this order have a mean cosine of −0.97.", "In a classical Monte Carlo (UppASD) the cooled state orders at 0.25 K, against 0.38 K in mean field. That state isn't the collinear order that was calculated. Couplings from small turns may not hold so far from the calculated order, so they suggest only that turning some spins would lower it. In one direction its order has next to no stiffness, since its layers or chains are hardly coupled or since couplings cancel, and a lone layer or chain of such spins never quite orders. So the Monte Carlo's figure is only an estimate: the temperature at which the order spreads across the finite sample that was simulated, or across one of its layers. Whether and where the real crystal orders would depend on its anisotropy and on quantum fluctuations, which are left out. The Curie–Weiss temperature is −0.29 K for these classical spins.", "In our tests this response put near neighbours' couplings up to about 4 meV too far in favour of the order that it started from. With couplings as weak as these, that can decide whether the order is stable, and raise its temperature and its magnons' energies and speeds.", "The remaining notes are on the crystal's structure and ground state.", "Its Eu has a moment of about 6 μB, which marks it as trivalent, or nearly so. The real trivalent ion has no moment in its ground state, since its orbital moment, which is left out here, cancels its spin. r²SCAN also puts its one empty majority-spin 4f level at or just above the Fermi level, which closes any real gap or makes it far too narrow.", "The magnetic order is undecided, since the lowest states are too close to rank with confidence.", "The gap depends on the order: in r²SCAN and on the same k-points, another state, with opposed spins and no net moment, has a gap that is 0.05 eV wider."]}, "run_times": {"this_property": ["r²SCAN+U single point (11 atoms, 120 k-points, spin-polarised, light settings): 37 s on 4 vCPUs (Intel Xeon).", "r²SCAN+U single point with exchange couplings (11 atoms, 150 k-points, spin-polarised): 6.0 min on 16 vCPUs (Intel Xeon).", "UppASD, classical Heisenberg Monte Carlo temperature scan with the model's ground state (1 spin and 40 couplings per cell, supercells of some thousands of spins): 27 s on 16 vCPUs (Intel Xeon).", "Together these used 1.7 vCPU-hours."]}}